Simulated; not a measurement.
{"formula": "Cs2NaCrO4", "space_group": "P2_1", "property": "refractive index and optical absorption", "method": {"name": "r²SCAN+U by independent particles, moved to HSE06's gap, without excitons, local fields, phonons or spin–orbit coupling", "program": "dft", "known_error": "We have no test on magnets, and in our tests on 54 other crystals with direct gaps over 1.2 eV, it missed the refractive index measured below the gap by 3% on average."}, "notes": ["The onsets share the error of HSE06's gap. In our tests on 44 magnetic insulators of 3d metals, HSE06 missed the measured gap, mostly an edge of absorption, by 0.7 eV on average, and was usually too wide.", "Coordinates of k are in the reciprocal axes of the conventional cell.", "The remaining notes are on the crystal's structure and ground state.", "r²SCAN+U can choose the wrong magnetic order, or give one to a crystal that really has none.", "With a U, an order of the d orbitals can distort a crystal far more than it really does."], "caution": "Some of these results are doubtful; see the notes after them.", "values": {"refractive_index_at_long_wavelengths": 1.8, "electronic_permittivity": 3.23, "refractive_index_at_589_nm": 1.87, "refractive_index_at_589_nm_by_polarisation": {"at 28° from a": 1.84, "at 31° from c": 1.89, "along b": 1.89}, "birefringence_at_long_wavelengths": 0.027, "birefringence_at_589_nm": 0.059, "abbe_number": null, "onset_of_direct_absorption_at_1_per_μm_eV": 2.51, "onset_above_band_gap_eV": 0.1, "onset_of_direct_absorption_at_10_per_μm_eV": 2.52, "direct_absorption_at_589_nm_per_μm": 0, "efficiency_of_an_ideal_solar_cell_0.5_μm_thick_by_direct_absorption_percent": 3.6}, "structure": {"cell": {"a": 6.042, "b": 6.143, "c": 8.282, "beta": 92.99}, "sites": [["Cs", "2a", 0.1505, 0, 0.1817], ["Cs", "2a", 0.3012, 0.5034, 0.5119], ["Na", "2a", 0.3728, 0.5015, 0.0267], ["Cr", "2a", 0.2054, 0.003, 0.7586], ["O", "2a", 0.0578, 0.4974, 0.1759], ["O", "2a", 0.1985, 0.012, 0.5539], ["O", "2a", 0.3418, 0.7797, 0.8361], ["O", "2a", 0.3481, 0.227, 0.8296]], "relaxed_in": "r²SCAN+U (U = 1 eV on Cr)", "starting_structure": "a guess, made by putting other elements into another crystal's structure, and relaxing or resizing it with learned potentials"}, "ground_state": {"method": "r²SCAN+U", "program": "dft", "energy_above_hull_meV_per_atom": 0, "magnetic_order": "ferromagnetic", "kind_of_order_is_decided_in_this_method": false}, "notes_on_the_results": {"notes": ["Every transition is moved up by 1.76 eV, which makes the least direct gap 2.51 eV, as in HSE06. The band gap in HSE06 is 2.41 eV, and without phonons nothing is absorbed between the two.", "The transition across r²SCAN+U's least direct gap, at a point near k = (0.01, 0.31, 0.49), is forbidden or nearly so: its Kane energy 2|p|²/m is under 0.01 eV. No transition at that point up to 3.0 eV higher has a mean Kane energy of 1 eV. But absorption is strong just above that gap, so the transition across the least direct gap doesn't describe the edge.", "Up to 10 eV, the mean ε₂, smoothed by 0.1 eV, has 7 peaks, of which the lowest in energy and the most prominent are 0.58 at 4.1 eV, 2.0 at 5.1 eV, 3.2 at 7.1 eV and 4.3 at 9.0 eV.", "The mean index rises by 0.3950 from 656 to 486 nm, for an Abbe number of 2.2, which doesn't count, since the crystal absorbs at or near those wavelengths.", "Sunlight (AM1.5G) offers 7.3 mA/cm² above the band gap of 2.41 eV, of which a film 500 nm thick on a mirror, with no reflection at its front, absorbs 1.9 by direct transitions. With only the radiative loss of a perfect absorber with that gap, a film's efficiency would be 3.6%. That is as uncertain as the absorption near the edge.", "The shift exceeds the gap that it corrects, so the strength of the absorption near the edge is uncertain. Where that absorption is strong, the index is uncertain too, even at long wavelengths. In a magnet one shift for all transitions is crude, and those within an ion's own shell, which colour many such crystals, are missing.", "The remaining notes are on the crystal's structure and ground state.", "The crystal's relaxation began in space group P2_1/m with 16 atoms in the primitive cell, and didn't keep that symmetry.", "The magnetic order is undecided, since the lowest states are too close to rank with confidence.", "In our tests on oxides of tetravalent or pentavalent Cr, so narrow a gap in r²SCAN with a U was typically a quarter of HSE06's. So it may be several times too narrow, though the only one that we could set against measurement was too wide."]}, "run_times": {"this_property": ["HSE06 single point with band energies (16 atoms, 24 k-points, bands at 7 k-points, spin-polarised): 63 s on 16 vCPUs (AMD EPYC).", "r²SCAN+U single point with independent-particle optics (16 atoms, 140 k-points, 136 bands, k·p interpolation between the k-points, spin-polarised): 76 s on 16 vCPUs (AMD EPYC).", "r²SCAN+U single point with independent-particle optics (16 atoms, 140 k-points, 1 k-point for the optics, 33 empty bands, spin-polarised): 69 s on 16 vCPUs (AMD EPYC).", "Together these used 55 vCPU-minutes."]}}